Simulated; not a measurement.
{"series": "Selective deposition: HBpin [pinacolborane] on each surface", "what_changes": "the surface", "about": "These values are gathered from the members' own records, and the series may have further members that aren't given here. A pair of members is compared in the methods that have both. The methods disagree on it if two put it in opposite orders, each by more than any stated margin, and it's otherwise too close to tell if one is within that margin. Signs are counted likewise. A percentage is null where the mean size is within the margin. Agreement between methods doesn't show that they're right.", "quantities": [{"quantity": "the whole molecule's adsorption energy, in eV", "methods_and_checks": ["Plane-wave PAW DFT on slabs in the DFT code. Learned potentials proposed the structures, r²SCAN+rVV10 converged them, and any other method is a single point on those. Energies have no zero-point terms. The fastest of the searched reactions is taken for each member, by transition-state theory at 250 °C and 10 Pa, so its sort can change along the series. No rate can exceed the gas's collisions with a site. A star marks what is bound to the surface, and an amorphous face is one small patch, whose sites may not be typical. A product can fall back until its by-product leaves, or until a further step uses it up, which is assumed to take a second. An H atom that splits off an arriving molecule on a metal is assumed not to return. This method's transition states missed our check against measurements: r²SCAN+rVV10 put 18 of 19, mostly of small molecules on silicon and metals, lower against the gas than experiments do, and was off by 0.38 eV on average (76% of their mean size, or 3.7 decades in a rate at 250 °C), and rev-vdW-DF2 by 0.30 eV (59%). A second check judged r²SCAN+rVV10's mean errors by pass marks that we fixed beforehand. Its measurements are mostly of small molecules, and its desorptions mostly of weakly bound ones, near 200 K. The 55 free-energy barriers to desorption from metals were 22% off, mostly too high, which passes, but is no better than guessing one value for all (rev-vdW-DF2 was 30% off, mostly too low, and misses). Without Au and Ag r²SCAN+rVV10's error is 32%, which would miss. The 31 on bare oxides and graphite were 18% off, which passes (rev-vdW-DF2 was 29% off, and misses). The 20 prefactors of desorption were 1.5 decades off, mostly too high, which only just passes, but is no better than guessing one value for all. The 16 free-energy barriers to a first reaction on metals were 26% off, mostly too low, which misses (rev-vdW-DF2 was 26% off, mostly too low, and misses). The 14 free-energy barriers to a layer's decomposition on metals were 51% off, mostly too high, which misses, and is no better than guessing one value for all (rev-vdW-DF2 was 50% off, and misses). The worst was four times too high, in a perfect layer that left its fragments no free site, and 3 more layers gave no value. The 10 chances that a precursor reacts at a collision were 4.2 decades off, too high in 8, which misses, and is no better than guessing one value for all (rev-vdW-DF2 was 4.0 decades off, too high in 8, and misses). About half of those references are our estimates from the dose that saturates a face, whereas the calculation is for its best site. The 12 chances that H₂ or CH₄ reacts at a collision with a metal were 1.6 decades off, too high in 12, which passes (rev-vdW-DF2 was 1.0 decades off, too high in 10, and passes). The 43 full layers' densities were 27% off, which misses. On metals the outcome was right for 42 of 43 molecules that react on heating, and 18 of 27 that leave whole, which misses. Another 5 of its slowest cases hadn't ended. No rate was checked for a precursor of Mo, Ru or Hf, on a native oxide, or for any precursor on a layer. These are calculated steps on ideal slabs, and no forecast of whether or where a film grows, even where the methods agree. A rule that we built on such steps called 22 of 50 published cases of selective deposition rightly (44%), where always saying “no selectivity” gets 25."], "members": [{"member": "amorphous Al₂O₃ with 7.2 OH per nm²", "note": "One of the face's protons moved to, or well towards, another atom under the bound molecule. The binding includes that, and no barrier to it was searched for.", "r²SCAN+rVV10": -1.32, "rev-vdW-DF2": -1.08, "optB88-vdW": -1.29, "HSE06-D3(BJ)": -1.4, "ωB97M-V": -1.36}, {"member": "amorphous HfO₂ with 6.7 OH per nm²", "note": "One of the face's protons moved to, or well towards, another atom under the bound molecule. The binding includes that, and no barrier to it was searched for.", "r²SCAN+rVV10": -1.58, "rev-vdW-DF2": -1.28, "optB88-vdW": -1.46, "HSE06-D3(BJ)": -1.7, "ωB97M-V": -1.58}, {"member": "amorphous SiO₂ with 4.1 OH per nm²", "rev-vdW-DF2": -0.98, "optB88-vdW": -1.21, "HSE06-D3(BJ)": -1.07, "ωB97M-V": -1.03}, {"member": "amorphous Si₃N₄ with 4.3 NH₂ and 4.3 NH per nm²", "r²SCAN+rVV10": -0.94, "rev-vdW-DF2": -0.85, "optB88-vdW": -1.0, "ωB97M-V": -0.99}, {"member": "bare Cu(111)", "r²SCAN+rVV10": -0.73, "rev-vdW-DF2": -0.47, "optB88-vdW": -0.61}, {"member": "bare Mo(110)", "r²SCAN+rVV10": -2.12, "rev-vdW-DF2": -1.8, "optB88-vdW": -1.79}, {"member": "bare W(110)", "r²SCAN+rVV10": -2.27, "rev-vdW-DF2": -1.85, "optB88-vdW": -1.8}, {"member": "methylated amorphous SiO₂ (a model of SiOCH), with 2.8 Si–CH₃ and 1.4 OH per nm²", "r²SCAN+rVV10": -0.77, "rev-vdW-DF2": -0.71, "optB88-vdW": -0.96, "HSE06-D3(BJ)": -0.82}]}, {"quantity": "the energy of the fastest reaction's top, from the reactants, in eV", "methods_and_checks": ["Plane-wave PAW DFT on slabs in the DFT code. Learned potentials proposed the structures, r²SCAN+rVV10 converged them, and any other method is a single point on those. Energies have no zero-point terms. The fastest of the searched reactions is taken for each member, by transition-state theory at 250 °C and 10 Pa, so its sort can change along the series. No rate can exceed the gas's collisions with a site. A star marks what is bound to the surface, and an amorphous face is one small patch, whose sites may not be typical. A product can fall back until its by-product leaves, or until a further step uses it up, which is assumed to take a second. An H atom that splits off an arriving molecule on a metal is assumed not to return. This method's transition states missed our check against measurements: r²SCAN+rVV10 put 18 of 19, mostly of small molecules on silicon and metals, lower against the gas than experiments do, and was off by 0.38 eV on average (76% of their mean size, or 3.7 decades in a rate at 250 °C), and rev-vdW-DF2 by 0.30 eV (59%). A second check judged r²SCAN+rVV10's mean errors by pass marks that we fixed beforehand. Its measurements are mostly of small molecules, and its desorptions mostly of weakly bound ones, near 200 K. The 55 free-energy barriers to desorption from metals were 22% off, mostly too high, which passes, but is no better than guessing one value for all (rev-vdW-DF2 was 30% off, mostly too low, and misses). Without Au and Ag r²SCAN+rVV10's error is 32%, which would miss. The 31 on bare oxides and graphite were 18% off, which passes (rev-vdW-DF2 was 29% off, and misses). The 20 prefactors of desorption were 1.5 decades off, mostly too high, which only just passes, but is no better than guessing one value for all. The 16 free-energy barriers to a first reaction on metals were 26% off, mostly too low, which misses (rev-vdW-DF2 was 26% off, mostly too low, and misses). The 14 free-energy barriers to a layer's decomposition on metals were 51% off, mostly too high, which misses, and is no better than guessing one value for all (rev-vdW-DF2 was 50% off, and misses). The worst was four times too high, in a perfect layer that left its fragments no free site, and 3 more layers gave no value. The 10 chances that a precursor reacts at a collision were 4.2 decades off, too high in 8, which misses, and is no better than guessing one value for all (rev-vdW-DF2 was 4.0 decades off, too high in 8, and misses). About half of those references are our estimates from the dose that saturates a face, whereas the calculation is for its best site. The 12 chances that H₂ or CH₄ reacts at a collision with a metal were 1.6 decades off, too high in 12, which passes (rev-vdW-DF2 was 1.0 decades off, too high in 10, and passes). The 43 full layers' densities were 27% off, which misses. On metals the outcome was right for 42 of 43 molecules that react on heating, and 18 of 27 that leave whole, which misses. Another 5 of its slowest cases hadn't ended. No rate was checked for a precursor of Mo, Ru or Hf, on a native oxide, or for any precursor on a layer. These are calculated steps on ideal slabs, and no forecast of whether or where a film grows, even where the methods agree. A rule that we built on such steps called 22 of 50 published cases of selective deposition rightly (44%), where always saying “no selectivity” gets 25."], "members": [{"member": "amorphous Al₂O₃ with 7.2 OH per nm²", "note": "O–H* + HBpin → O–B(pin)* + H₂. One of the face's protons moved to, or well towards, another atom under the bound molecule. The binding includes that, and no barrier to it was searched for.", "rev-vdW-DF2": -0.35, "optB88-vdW": -0.47, "HSE06-D3(BJ)": -0.52, "ωB97M-V": -0.3}, {"member": "amorphous HfO₂ with 6.7 OH per nm²", "note": "O–H* + HBpin → O–B(pin)* + H₂. One of the face's protons moved to, or well towards, another atom under the bound molecule. The binding includes that, and no barrier to it was searched for.", "r²SCAN+rVV10": -0.6, "rev-vdW-DF2": -0.39, "optB88-vdW": -0.57, "HSE06-D3(BJ)": -0.62, "ωB97M-V": -0.37}, {"member": "amorphous SiO₂ with 4.1 OH per nm²", "note": "O–H* + HBpin → O–B(pin)* + H₂.", "r²SCAN+rVV10": 0.23, "rev-vdW-DF2": 0.33, "optB88-vdW": 0.26, "HSE06-D3(BJ)": 0.31, "ωB97M-V": 0.48}, {"member": "amorphous Si₃N₄ with 4.3 NH₂ and 4.3 NH per nm²", "note": "N–H* + HBpin → N–B(pin)* + H₂.", "r²SCAN+rVV10": 0.06, "rev-vdW-DF2": 0.17, "optB88-vdW": 0.04, "HSE06-D3(BJ)": 0.02, "ωB97M-V": 0.25}, {"member": "bare Cu(111)", "note": "HBpin → B(pin)* + H*.", "r²SCAN+rVV10": -0.37, "rev-vdW-DF2": 0.04, "optB88-vdW": 0.03}, {"member": "bare Mo(110)", "note": "HBpin → B(pin)* + H*.", "r²SCAN+rVV10": -2.05, "rev-vdW-DF2": -1.72, "optB88-vdW": -1.71}, {"member": "bare W(110)", "note": "HBpin → B(pin)* + H*.", "r²SCAN+rVV10": -2.2, "rev-vdW-DF2": -1.76, "optB88-vdW": -1.71}, {"member": "methylated amorphous SiO₂ (a model of SiOCH), with 2.8 Si–CH₃ and 1.4 OH per nm²", "note": "O–H* + HBpin → O–B(pin)* + H₂.", "r²SCAN+rVV10": 0.92, "rev-vdW-DF2": 0.97, "optB88-vdW": 0.84, "HSE06-D3(BJ)": 0.93, "ωB97M-V": 1.04}]}, {"quantity": "the fastest reaction's barrier from the bound molecule, in eV"}, {"quantity": "the fastest reaction's effective free-energy barrier G at 250 °C and 10 Pa, in eV, such that its rate for a site is (kT/h) exp(−G/kT)", "methods_and_checks": ["Plane-wave PAW DFT on slabs in the DFT code. Learned potentials proposed the structures, r²SCAN+rVV10 converged them, and any other method is a single point on those. Energies have no zero-point terms. The fastest of the searched reactions is taken for each member, by transition-state theory at 250 °C and 10 Pa, so its sort can change along the series. No rate can exceed the gas's collisions with a site. A star marks what is bound to the surface, and an amorphous face is one small patch, whose sites may not be typical. A product can fall back until its by-product leaves, or until a further step uses it up, which is assumed to take a second. An H atom that splits off an arriving molecule on a metal is assumed not to return. This method's transition states missed our check against measurements: r²SCAN+rVV10 put 18 of 19, mostly of small molecules on silicon and metals, lower against the gas than experiments do, and was off by 0.38 eV on average (76% of their mean size, or 3.7 decades in a rate at 250 °C), and rev-vdW-DF2 by 0.30 eV (59%). A second check judged r²SCAN+rVV10's mean errors by pass marks that we fixed beforehand. Its measurements are mostly of small molecules, and its desorptions mostly of weakly bound ones, near 200 K. The 55 free-energy barriers to desorption from metals were 22% off, mostly too high, which passes, but is no better than guessing one value for all (rev-vdW-DF2 was 30% off, mostly too low, and misses). Without Au and Ag r²SCAN+rVV10's error is 32%, which would miss. The 31 on bare oxides and graphite were 18% off, which passes (rev-vdW-DF2 was 29% off, and misses). The 20 prefactors of desorption were 1.5 decades off, mostly too high, which only just passes, but is no better than guessing one value for all. The 16 free-energy barriers to a first reaction on metals were 26% off, mostly too low, which misses (rev-vdW-DF2 was 26% off, mostly too low, and misses). The 14 free-energy barriers to a layer's decomposition on metals were 51% off, mostly too high, which misses, and is no better than guessing one value for all (rev-vdW-DF2 was 50% off, and misses). The worst was four times too high, in a perfect layer that left its fragments no free site, and 3 more layers gave no value. The 10 chances that a precursor reacts at a collision were 4.2 decades off, too high in 8, which misses, and is no better than guessing one value for all (rev-vdW-DF2 was 4.0 decades off, too high in 8, and misses). About half of those references are our estimates from the dose that saturates a face, whereas the calculation is for its best site. The 12 chances that H₂ or CH₄ reacts at a collision with a metal were 1.6 decades off, too high in 12, which passes (rev-vdW-DF2 was 1.0 decades off, too high in 10, and passes). The 43 full layers' densities were 27% off, which misses. On metals the outcome was right for 42 of 43 molecules that react on heating, and 18 of 27 that leave whole, which misses. Another 5 of its slowest cases hadn't ended. No rate was checked for a precursor of Mo, Ru or Hf, on a native oxide, or for any precursor on a layer. These are calculated steps on ideal slabs, and no forecast of whether or where a film grows, even where the methods agree. A rule that we built on such steps called 22 of 50 published cases of selective deposition rightly (44%), where always saying “no selectivity” gets 25."], "members": [{"member": "amorphous Al₂O₃ with 7.2 OH per nm²", "note": "O–H* + HBpin → O–B(pin)* + H₂. In r²SCAN+rVV10 that rate is 10^3.3 s⁻¹. One of the face's protons moved to, or well towards, another atom under the bound molecule. The binding includes that, and no barrier to it was searched for.", "rev-vdW-DF2": 1.16, "optB88-vdW": 1.04, "HSE06-D3(BJ)": 0.99, "ωB97M-V": 1.2}, {"member": "amorphous HfO₂ with 6.7 OH per nm²", "note": "O–H* + HBpin → O–B(pin)* + H₂. In r²SCAN+rVV10 that rate is 10^4.2 s⁻¹. One of the face's protons moved to, or well towards, another atom under the bound molecule. The binding includes that, and no barrier to it was searched for.", "r²SCAN+rVV10": 0.92, "rev-vdW-DF2": 1.05, "optB88-vdW": 0.92, "HSE06-D3(BJ)": 0.96, "ωB97M-V": 1.1}, {"member": "amorphous SiO₂ with 4.1 OH per nm²", "note": "O–H* + HBpin → O–B(pin)* + H₂. In r²SCAN+rVV10 that rate is 10^-3.5 s⁻¹.", "r²SCAN+rVV10": 1.72, "rev-vdW-DF2": 1.81, "optB88-vdW": 1.75, "HSE06-D3(BJ)": 1.8, "ωB97M-V": 1.97}, {"member": "amorphous Si₃N₄ with 4.3 NH₂ and 4.3 NH per nm²", "note": "N–H* + HBpin → N–B(pin)* + H₂. In r²SCAN+rVV10 that rate is 10^-1.9 s⁻¹.", "r²SCAN+rVV10": 1.55, "rev-vdW-DF2": 1.66, "optB88-vdW": 1.54, "HSE06-D3(BJ)": 1.52, "ωB97M-V": 1.75}, {"member": "bare Cu(111)", "note": "HBpin → B(pin)* + H*. In r²SCAN+rVV10 that rate is 10^4.1 s⁻¹. By r²SCAN+rVV10 at 250 °C its H could return within a second, so its rate holds only if that H is carried off.", "r²SCAN+rVV10": 0.92, "rev-vdW-DF2": 1.29, "optB88-vdW": 1.28}, {"member": "bare Mo(110)", "note": "HBpin → B(pin)* + H*. In r²SCAN+rVV10 that rate is 10^4.3 s⁻¹. By r²SCAN+rVV10 at 250 °C its H could return within a second, so its rate holds only if that H is carried off. Even unreacted, the molecule stays bound for over a second.", "r²SCAN+rVV10": 0.91, "rev-vdW-DF2": 0.91, "optB88-vdW": 0.91}, {"member": "bare W(110)", "note": "HBpin → B(pin)* + H*. In r²SCAN+rVV10 that rate is 10^4.3 s⁻¹. By r²SCAN+rVV10 at 250 °C its H could return within a second, so its rate holds only if that H is carried off. Even unreacted, the molecule stays bound for over a second.", "r²SCAN+rVV10": 0.91, "rev-vdW-DF2": 0.91, "optB88-vdW": 0.91}, {"member": "methylated amorphous SiO₂ (a model of SiOCH), with 2.8 Si–CH₃ and 1.4 OH per nm²", "note": "O–H* + HBpin → O–B(pin)* + H₂. In r²SCAN+rVV10 that rate is 10^-9.2 s⁻¹.", "r²SCAN+rVV10": 2.31, "rev-vdW-DF2": 2.36, "optB88-vdW": 2.23, "HSE06-D3(BJ)": 2.31, "ωB97M-V": 2.43}]}]}